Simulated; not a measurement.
{"formula": "TlCrS2", "space_group": "R3m", "property": "refractive index and optical absorption", "method": {"name": "r²SCAN by independent particles, moved to HSE06's gap, without excitons, local fields, phonons or spin–orbit coupling", "program": "dft", "known_error": "In our test on PbTe, whose gap spin–orbit coupling nearly closes, this method falsely made it a solar cell of 28% efficiency."}, "notes": ["Spin–orbit coupling, which is left out, may change the gap and this spectrum.", "HSE06 can open a false gap in a magnetic chalcogenide, pnictide or intermetallic compound of V, Cr, Fe, Co or Ni that is really a metal, or make a real gap far too wide: in one of our tests three times the measured one.", "The onsets share the error of HSE06's gap. In our tests on 44 magnetic insulators of 3d metals, HSE06 missed the measured gap, mostly an edge of absorption, by 0.7 eV on average, and was usually too wide.", "Coordinates of k are in the reciprocal axes of the conventional cell.", "The remaining notes are on the crystal's structure and ground state.", "r²SCAN can choose the wrong magnetic order, or give one to a crystal that really has none."], "caution": "Some of these results are doubtful; see the notes after them.", "values": {"refractive_index_at_long_wavelengths": 3.11, "electronic_permittivity": 9.7, "refractive_index_at_589_nm": 3.89, "refractive_index_at_589_nm_by_polarisation": {"across c": 3.7, "along c": 4.24}, "birefringence_at_long_wavelengths": 0.107, "birefringence_at_589_nm": 0.539, "abbe_number": null, "onset_of_direct_absorption_at_1_per_μm_eV": 2.01, "onset_above_band_gap_eV": 1.62, "onset_of_direct_absorption_at_10_per_μm_eV": 2.27, "direct_absorption_at_589_nm_per_μm": 3.0, "efficiency_of_an_ideal_solar_cell_0.5_μm_thick_by_direct_absorption_percent": 1.5}, "structure": {"cell": {"a": 3.598, "c": 22.183}, "sites": [["Tl", "3a", 0, 0, 0], ["Cr", "3a", 0, 0, 0.167], ["S", "3a", 0, 0, 0.5575], ["S", "3a", 0, 0, 0.7757]], "relaxed_in": "r²SCAN", "starting_structure": "a measured one from the Crystallography Open Database"}, "ground_state": {"method": "r²SCAN", "program": "dft", "energy_above_hull_meV_per_atom": 10, "magnetic_order": "ferromagnetic", "kind_of_order_is_decided_in_this_method": false}, "notes_on_the_results": {"notes": ["Spin–orbit coupling takes much of r²SCAN's gap, so this spectrum, which lacks it, may be far from the real one.", "Every transition is moved up by 0.73 eV, which makes the least direct gap 2.00 eV, as in HSE06. The band gap in HSE06 is 0.40 eV, and without phonons nothing is absorbed between the two.", "The transition across r²SCAN's least direct gap, at a point near k = (0.22, 0, 0.56), is allowed: its Kane energy 2|p|²/m is 1.06 eV, as a mean over polarisations (0.01 across c and 3.2 along c).", "Some polarisation reaches 1 per μm at 2.00 eV, and at 2.17 eV all of them do, a spread of 0.17 eV. By axis, it is first reached at 2.17 eV across c and 2.00 eV along c.", "Up to 9 eV, the mean ε₂, smoothed, has peaks of 13 at 3.8 eV and 13 at 4.8 eV.", "Light of 589 nm lies above the direct gap, so the index there is the real part of a complex one, which we haven't tested and which can change fast with the wavelength. The mean index rises by 0.1870 from 656 to 486 nm, for an Abbe number of 15.5, which doesn't count, since the crystal absorbs at or near those wavelengths.", "Sunlight (AM1.5G) offers 67.0 mA/cm² above the band gap of 0.40 eV, of which a film 500 nm thick on a mirror, with no reflection at its front, absorbs 14.2 by direct transitions. With only the radiative loss of a perfect absorber with that gap, a film's efficiency would be 1.5%. With so indirect a gap a real film also absorbs with a phonon's help, as silicon does, and could be far more efficient.", "In a magnet one shift for all transitions is crude, and those within an ion's own shell, which colour many such crystals, are missing. With Tl, spin–orbit coupling could lower the edge by anything from almost nothing to about 1.2 eV, depending on which states form it. If p, d or f levels of Tl form a band edge, spin–orbit coupling mixes them, which can shrink the spread between polarisations.", "The remaining notes are on the crystal's structure and ground state.", "The magnetic order is undecided, since the lowest states are too close to rank with confidence.", "The gap depends on the order: in r²SCAN and on the same k-points, another state, with opposed spins and no net moment, has a gap that is 0.21 eV wider.", "Calculated moments can open a gap as narrow as this crystal's in one that is really a metal, as r²SCAN's do in TaSe₂, though a real gap may also be wider."]}, "run_times": {"this_property": ["HSE06 single point with band energies (4 atoms, 100 k-points, bands at 5 k-points, spin-polarised): 17 s on 16 vCPUs (AMD EPYC).", "PBEsol+U single point, 6 runs (4 atoms, 32 k-points, spin-polarised): 5 to 9 s each on 4 vCPUs (AMD EPYC), summing to 42 s.", "PBEsol+U search for the lowest filling of the orbitals (4 atoms, 32 k-points, spin-polarised, light settings): 3 s on 4 vCPUs (AMD EPYC).", "HSE06 single point with band energies (4 atoms, 100 k-points, bands at 5 k-points, spin-polarised): 49 s on 16 vCPUs (AMD EPYC).", "r²SCAN single point with independent-particle optics, 2 runs (4 atoms, 512 k-points, spin-polarised): 35 s (1 k-point for the optics, 12 empty bands) and 3.0 min (22 empty bands) on 4 vCPUs (AMD EPYC).", "Together these used 35 vCPU-minutes."]}}